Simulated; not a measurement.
{"formula": "Tl2Cu2TiS4", "space_group": "P4_2/mcm", "property": "relaxed structure and formation energy", "method": {"name": "r²SCAN", "program": "our DFT code", "known_error": "On compounds other than oxides and halides in our tests, it missed measured formation enthalpies by 0.06 eV per atom and volumes by 1.6% on average. Its competing phases and elements may have used any of our builds. Put on one zero, their energies agreed within 0.13 meV per atom in nine of ten, but about one magnetic run in fifty ended in another state."}, "notes": ["A learned potential took the relaxation's first steps, and DFT finished it. No distortion of lower symmetry was looked for, except any that an order of spins or orbitals brings, so the crystal may be unstable against one.", "The values with spin–orbit coupling rest on a further run, with no atom moved. All the others leave it out. In our tests on six compounds, our DFT code and VASP differed by 0.01 eV per atom on average in the coupling's effect on the formation energy.", "The hull is built from a list of measured and predicted phases of these elements, in the same method. Most of those were relaxed by a learned potential and then loosely by DFT, which in a few left the potential's cell as it was.", "In our tests the cohesive energies of 22 transition metals missed by 0.4 eV per atom on average, and a compound carries its elements' errors in proportion.", "Without spin–orbit coupling, which lowers free atoms of Tl, Pb, Bi and Po, the cohesive energy is too high.", "Our list of phases has no other structure of this formula, so none was compared.", "r²SCAN puts Cu's and Ag's filled d levels too high, so such a compound's gap is typically 0.6 to 1.1 eV too narrow, and can close.", "With spin–orbit coupling a gap in r²SCAN is usually too narrow, so it needn't be nearer the real one than the gap without."], "values": {"formation_energy_eV_per_atom": -0.835, "energy_above_hull_meV_per_atom": 0, "cohesive_energy_eV_per_atom": 4.0, "band_gap_eV": 1.2, "gap_is_direct": false, "least_direct_gap_eV": 1.58, "density_g_per_cm3": 5.92, "volume_Å3_per_atom": 22.18, "magnetic_order": "none", "formation_energy_with_spin_orbit_eV_per_atom": -0.799, "band_gap_with_spin_orbit_eV": 1.04, "least_direct_gap_with_spin_orbit_eV": 1.4, "dimensions_of_bonding": 3, "is_polar": false, "nearest_neighbours_Å": {"Ti–S": 2.27, "Cu–S": 2.34, "Tl–S": 3.35}, "neighbours": {"Tl": "8 S (4 at 3.35 and 4 at 3.45 Å) [TlS₈ cube]", "Cu": "4 S at 2.34 Å and 2 Ti at 2.77 Å [CuS₄ tetrahedron, angles 104 to 114°]", "Ti": "4 S at 2.27 Å and 4 Cu at 2.77 Å [TiS₄ tetrahedron]", "S": "1 Ti at 2.27 Å, 2 Cu at 2.34 Å and 4 Tl (2 at 3.35 and 2 at 3.45 Å)"}, "shortest_distances_of_other_pairs_Å": {"Tl–Ti": 3.8, "Tl–Cu": 3.8, "Tl–Tl": 3.89, "Cu–Cu": 3.91}, "lowest_mixture_of_other_formulas": [{"formula": "Cu4TiS4", "space_group": "I-42m", "share_of_atoms": 0.5, "formation_energy_eV_per_atom": -0.729, "structure_is_from": "the Materials Project"}, {"formula": "Tl4TiS4", "space_group": "P2_1/c", "share_of_atoms": 0.5, "formation_energy_eV_per_atom": -0.853, "structure_is_from": "the Materials Project"}], "energy_above_that_mixture_meV_per_atom": -45}, "structure": {"cell": {"a": 5.533, "c": 13.04}, "sites": [["Tl", "4i", 0.2486, 0.2486, 0], ["Cu", "4e", 0, 0.5, 0.25], ["Ti", "2b", 0, 0, 0.25], ["S", "8o", 0.2401, 0.2401, 0.3479]], "relaxed_in": "r²SCAN", "before_relaxation": {"source": "a guess, made by putting other elements into another crystal's structure, and relaxing or resizing it with learned potentials", "space_group": "P4_2/mcm", "cell": {"a": 5.54, "c": 12.999}, "sites": [["Tl", "4i", 0.2491, 0.2491, 0], ["Cu", "4e", 0, 0.5, 0.25], ["Ti", "2b", 0, 0, 0.25], ["S", "8o", 0.2403, 0.2403, 0.3482]]}}, "notes_on_the_results": {"notes": ["Through its 8 S, Tl shares faces with 4 Tl, edges with 4 Tl, 4 Cu and 2 Ti, and corners with 8 Cu and 4 Ti. Through its 4 S, Cu shares edges with 4 Tl and 2 Ti, and corners with 8 Tl and 4 Cu (Cu–S–Cu 114°). Through its 4 S, Ti shares edges with 4 Tl and 4 Cu, and corners with 8 Tl.", "The formation energy is relative to hcp Tl, fcc Cu, ω-Ti (lower in r²SCAN than its usual form) and orthorhombic S₈.", "The relaxed crystal is itself among the listed phases, one built by analogy with a form of Rb₂Cu₂TiS₄.", "No moments survive from a start with parallel spins.", "The band gap is indirect, from A to Γ. The least direct gap lies at Γ."]}, "run_times": {"relaxation_and_ground_state": ["The learned potential PET-MAD, first guess at the structure, which DFT may not use (18 atoms): 11 s on 4 vCPUs (AMD EPYC).", "Our DFT code, r²SCAN single point, 2 runs (18 atoms): 6 s (16 k-points) and 11 s (32 k-points, spin-polarised) on 4 vCPUs (AMD EPYC).", "Our DFT code, r²SCAN relaxation (18 atoms, 32 k-points, 5 steps): 13 s on 4 vCPUs (AMD EPYC).", "Our DFT code, r²SCAN relaxation (18 atoms, 100 k-points, 2 steps): 4 s on 16 vCPUs (AMD EPYC).", "Our DFT code, r²SCAN single point with band energies, 2 runs (18 atoms, 32 k-points): 8 s (bands at 6 k-points) and 11 s (bands at 25 k-points) on 4 vCPUs (AMD EPYC).", "Our DFT code, r²SCAN+SOC single point with band energies, 2 runs (18 atoms, 16 k-points): 15 s (with a search for the band edges over many further k-points) and 35 s (bands at 11 k-points) on 16 vCPUs (Intel Xeon).", "Together these used 18 vCPU-minutes."]}}